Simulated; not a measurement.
{"property": "core-level binding energies and their shifts (XPS)", "surface": "α-cristobalite SiO₂(101) with 2.4 OSiMe₃ and 2.4 OH per nm²", "species": "NF3 (nitrogen trifluoride), after a reaction on the surface. It is split into CH3F2N (with CH3 from the slab, with no bond to the surface) and F (bonded to the surface's Si). Within the adsorbate 1 F–N bond opened. Within the slab 1 Si–C bond opened.", "structure_from": "r²SCAN+rVV10 in our DFT code relaxed it, after a search with a learned potential. That search was for the whole adsorbate and met this product on the way, so other products may lie lower, and the barrier to it wasn't calculated. In that functional it lies at -3.70 eV from the clean slab and the free adsorbate.", "series": ["Core levels of the products of the adsorption of fluorinating gases on α-cristobalite SiO₂(101) with 2.4 OSiMe₃ and 2.4 OH per nm², changing the gas", "Core levels of the products of the adsorption of the compounds MF3 on α-cristobalite SiO₂(101) with 2.4 OSiMe₃ and 2.4 OH per nm², changing the central atom M", "Core levels of the products of the adsorption of NF3 on the metals, nitrides and oxides that meet in selective deposition, changing the surface", "Core levels of the products of the adsorption of NF3 on α-cristobalite SiO₂(101), changing how the surface is ended"], "slab": "The slab was cut from the bulk crystal, with two sheets of tetrahedra. Its lowest layers are held at the bulk's places, and their cut bonds are capped with H. Its top was annealed with the learned potential PET-MAD-S 1.6, and r²SCAN+rVV10 then chose among several forms. SiMe₃ took the place of H in half of the silanols. Here its cell has 64 O, 36 Si, 48 H, 12 C, N and 3 F in all, on 1.63 nm², which makes 0.61 of the added species per nm². The groups are crowded, and this is one of several ways to place them.", "definition": "A binding energy is the energy that takes one electron out of that atom's core shell, with the other electrons relaxed and the nuclei held, as in the main line of an X-ray photoelectron spectrum (XPS). It counts from the clean face's vacuum level, with the substrate's own lines held where they are on the clean face, as spectra are aligned in practice. A measured spectrum counts from the sample's Fermi level, and so lies several eV lower, so it's the distances between the lines here, the substrate's included, that compare with one. A shift is this line less the other, so that a positive one is a higher binding energy. Its initial-state part is the change in the depth of the shell's Kohn–Sham level without a hole, and its final-state part is the rest, which is negative where the hole is better screened. Satellites, multiplets and vibrations are left out.", "method": "Plane-wave PAW DFT in VASP 6.6.1, in r²SCAN, HSE06 and PBEsol, all on that one structure, with a cutoff of 450 eV, real-space projectors, Gaussian smearing of 0.05 eV, the Γ point, and the Coulomb kernel cut off across the vacuum. The PAW files are O, Si_GW, H, C, N_GW and F. Each energy is the difference of two self-consistent total energies, with and without the hole (ΔSCF). The hole is spherical and has no spin, and the rest of the core is frozen. The runs have no spin. The electron leaves the slab. Our own classical correction turns the thin slab, with a hole in every cell, into a thick solid with one hole. It treats the hole as a charge in a layered dielectric (after Komsa and Pasquarello, Phys. Rev. Lett. 110, 095505, 2013), whose permittivity is the slab's own answer to a field in r²SCAN. With a hole the bands' fillings are held, with few or no empty bands, so VASP's warnings of too few bands and of their order are expected. The energy is minimised until a step gains under 3 meV, or for at most 16 steps (twice, if those still gain over 30), in PBEsol from the ground state's orbitals, and then in each other functional from the last one's. That aims at the state which grows out of the ground state, though where the hole pulls an empty level down, electrons can drift into it. Charges are Bader's, from critic2, and count the hole's own. They're only a rough guide to a shift, since a hole makes its atom's basin swell, and the border between two atoms of one element moves easily. So a species' gain of Bader electrons overstates what the hole draws from the slab, most of all where its atom is bonded to the surface. A bond here is a distance within about 0.4 Å of the sum of two covalent radii.", "scale": "The calculation gives only differences, so each functional is made to match one measured line of each element, which no shift depends on: F 1s at 694.31 eV in HF gas (as given by Beach, 1985); N 1s at 405.52 eV in NH3 gas (as given by Jana and Herbert, 2023); Si 2p3/2 at 107.1 eV in SiH4 gas (our estimate from the 107.3 eV that Ozaki et al., 2016 give for Si 2p, which we take for the doublet's centre); C 1s at 290.84 eV in CH4 gas (as given by Wang and Chong, 2025); O 1s at 539.9 eV in H2O gas (as given by Ozaki et al., 2016).", "known_errors": "Our lab check was on OH, water and small molecules on oxides, half of them on TiO₂. r²SCAN missed 14 measured shifts between two lines of one element in one sample by 0.30 eV on average, or 11% of their mean size (HSE06 by 0.31 eV and PBEsol by 0.29 eV), and by 1.1 at most, and had the right sign in 14 of the 14 of 0.2 eV or more. It missed 4 distances between lines of unlike elements by 0.34 eV on average, or 0.16% (HSE06 by 0.26 eV and PBEsol by 0.53 eV), and by 0.5 at most. That met our own marks. It had no case like this one, with such a species on this sort of substrate, so these values' errors may be larger. On the molecules by which we chose the PAW files, r²SCAN's shifts differed on average from those of all-electron PySCF, whose whole core relaxes, by 0.03 eV for F (3%; 8 molecules; 0.01 eV in the final-state part alone), 0.04 eV for N (1%; 8 molecules; 0.02 eV in the final-state part alone), 0.18 eV for Si (7%; 6 molecules; 0.11 eV in the final-state part alone), 0.05 eV for C (1%; 10 molecules; 0.03 eV in the final-state part alone) and 0.03 eV for O (2%; 8 molecules; 0.05 eV in the final-state part alone). In tests on a few insulators and semiconductors, a line moved by 0.03 eV on average and 0.16 at most with the holes twice as far apart, at the same coverage (21 holes, in PBEsol); by 0.03 eV on average and 0.10 at most with a thicker slab (9 holes, in PBEsol); by 0.01 eV on average and 0.08 at most with a finer k-mesh (15 holes, in PBEsol); by 0.03 eV on average and 0.13 at most with a cutoff of 600 eV and exact projectors (9 holes, in r²SCAN). Between our thin slabs of one compound, the distance of the substrate's own lines from each other varies by up to about 0.4 eV (0.7 in SrTiO₃). No shift of a surface species from a free molecule was checked against measurements, and such a one also has the error of the face's vacuum level. The lines are for this coverage, and include the field of the species in the other cells. In three PBEsol tests outside metals, a quarter of the coverage moved a line by 0.14 to 0.37 eV, or 14 to 27% of the species' change to the vacuum level. A line also depends on its structure: bonds 0.02 Å shorter moved one molecule's Hf 4f by 0.22 eV.", "substrate": {"about": "Its own lines are of a hole on one atom near the clean slab's middle, which is only 7 Å under its outermost atoms, moved by their initial-state shifts to the mean of that element's atoms there.", "binding_energy_eV": {"Si 2p3/2": {"r²SCAN": 107.84, "HSE06": 107.87, "PBEsol": 107.58}, "O 1s": {"r²SCAN": 537.27, "HSE06": 537.23, "PBEsol": 537.22}}, "electronic_permittivity_in_the_slab's_middle_in_r²SCAN": 2.2, "change_of_the_vacuum_level_from_the_clean_face's_in_r²SCAN_eV": 0.51}, "lines": [{"line": "F 1s", "atom": "F1", "which_is": "F, bonded to Si of the surface", "atoms_like_it_with_itself": 1, "bond_lengths_ang": {"surface Si": [1.6]}, "height_over_the_clean_face's_outermost_heavy_atom_ang": -0.7, "binding_energy_eV": {"r²SCAN": 691.01, "HSE06": 690.92, "PBEsol": 690.93}, "shifts": [{"from": "free NF3's F bonded to N", "eV": {"r²SCAN": -3.78, "HSE06": -3.93, "PBEsol": -3.84}, "initial-state_part_in_r²SCAN_eV": -3.17, "final-state_part_in_r²SCAN_eV": -0.61}], "in_r²SCAN": {"bader_charge_without_and_with_the_hole_e": [-0.86, -0.02], "species'_gain_of_bader_electrons_with_the_hole": 0.16, "correction_for_the_hole's_images_already_included_eV": 2.21}}, {"line": "N 1s", "atom": "N2", "which_is": "N in F2N, bonded to 2 F, and to C of the surface", "atoms_like_it_with_itself": 1, "bond_lengths_ang": {"F": [1.42, 1.42], "surface C": [1.45]}, "height_over_the_clean_face's_outermost_heavy_atom_ang": -0.2, "doubt": "Its energy was slow to settle, probably as electrons drifted into a level that the hole pulls down. So every functional's value may include some or all of that transfer, and a measured line may be split, or lie higher. ", "binding_energy_eV": {"r²SCAN": 408.81, "HSE06": 409.13, "PBEsol": 408.78}, "shifts": [{"from": "free NF3's N bonded to 3 F", "eV": {"r²SCAN": -5.39, "HSE06": -5.39, "PBEsol": -5.35}, "initial-state_part_in_r²SCAN_eV": -3.82, "final-state_part_in_r²SCAN_eV": -1.57}], "in_r²SCAN": {"bader_charge_without_and_with_the_hole_e": [0.16, 0.06], "species'_gain_of_bader_electrons_with_the_hole": 0.42, "correction_for_the_hole's_images_already_included_eV": 2.25}}, {"line": "F 1s", "atom": "F3", "which_is": "F in F2N, bonded to N", "atoms_like_it_with_itself": 2, "bond_lengths_ang": {"N": [1.42]}, "height_over_the_clean_face's_outermost_heavy_atom_ang": 0.5, "binding_energy_eV": {"r²SCAN": 691.57, "HSE06": 691.59, "PBEsol": 691.56}, "shifts": [{"from": "free NF3's F bonded to N", "eV": {"r²SCAN": -3.23, "HSE06": -3.26, "PBEsol": -3.21}, "initial-state_part_in_r²SCAN_eV": -1.92, "final-state_part_in_r²SCAN_eV": -1.31}], "in_r²SCAN": {"bader_charge_without_and_with_the_hole_e": [-0.37, 0.17], "species'_gain_of_bader_electrons_with_the_hole": 0.26, "correction_for_the_hole's_images_already_included_eV": 2.28}}, {"line": "Si 2p3/2", "atom": "Si4", "which_is": "surface Si bonded to O and 2 C, and to F of the species", "atoms_like_it_with_itself": 1, "bond_lengths_ang": {"O": [1.65], "C": [1.84, 1.85], "species F": [1.6]}, "height_over_the_clean_face's_outermost_heavy_atom_ang": -1.3, "binding_energy_eV": {"r²SCAN": 106.76, "HSE06": 106.79, "PBEsol": 106.62}, "shifts": [{"from": "the substrate's own line", "eV": {"r²SCAN": -1.08, "HSE06": -1.08, "PBEsol": -0.96}, "initial-state_part_in_r²SCAN_eV": -1.11, "final-state_part_in_r²SCAN_eV": 0.03}], "in_r²SCAN": {"bader_charge_without_and_with_the_hole_e": [3.02, 2.56], "correction_for_the_hole's_images_already_included_eV": 2.18}}, {"line": "C 1s", "atom": "C5", "which_is": "surface C bonded to 3 H, and to N of the species", "atoms_like_it_with_itself": 1, "bond_lengths_ang": {"H": [1.09, 1.09, 1.09], "species N": [1.45]}, "height_over_the_clean_face's_outermost_heavy_atom_ang": -1.6, "binding_energy_eV": {"r²SCAN": 290.65, "HSE06": 290.69, "PBEsol": 290.55}, "in_r²SCAN": {"bader_charge_without_and_with_the_hole_e": [0.27, -0.8], "correction_for_the_hole's_images_already_included_eV": 2.18}}], "agreement_of_the_functionals": {"shifts_whose_sign_they_agree_on": 4, "shifts_whose_sign_they_disagree_on": 0, "their_mean_span": "0.09 eV, or 3% of the shifts' mean size"}, "clean_face's_top_atoms'_binding_energies_in_r²SCAN_eV": ["C bonded to 3 H and Si, 0.0 Å deep: 289.00", "Si bonded to O and 3 C, 1.4 Å deep: 105.70", "Si bonded to 4 O, 4.9 Å deep: 107.86", "C bonded to 3 H and Si, 0.8 Å deep: 288.84", "C bonded to 3 H and Si, 1.9 Å deep: 288.60", "Si bonded to 4 O, 4.3 Å deep: 107.73"], "structure": {"about": "In Å, with z along the outward normal. The atoms with lines are numbered, and the rest of the species and the slab's nearest atoms follow.", "cell_ang": [[12.857, 0.0, 0.0], [-2.052, 12.692, 0.0], [0.0, 0.0, 23.0]], "atoms": ["F1 0.00 0.00 0.00", "N2 -2.42 5.29 0.48", "F3 -3.45 6.02 1.12", "Si4 -1.44 0.18 -0.67", "C5 -2.73 5.41 -0.93", "F -1.31 6.15 0.67", "H -1.89 4.96 -1.46", "H -3.62 4.82 -1.11", "H -2.88 6.45 -1.22", "O -1.41 -0.64 -2.10", "C -2.67 -0.66 0.41", "C -1.65 1.99 -0.99", "H -2.40 -1.72 0.51", "H -0.82 2.34 -1.61", "H -3.67 -0.62 -0.04", "H -2.72 -0.23 1.41", "H -2.58 2.21 -1.51", "H -1.64 2.56 -0.06", "H 0.59 7.76 0.82", "H 2.52 -0.70 0.00", "H 0.01 -2.60 0.65", "H -0.12 -4.15 -0.19", "H -4.38 3.46 0.83", "H 2.14 -0.80 -1.71", "H -0.37 -2.63 -1.07", "Si -1.16 -0.23 -3.64", "H -6.23 5.87 -0.12", "C 2.66 -1.31 -0.90", "C 0.22 -3.11 -0.29", "H -3.85 1.78 0.68"]}, "run_times": ["the ground state of a slab in VASP, in PBEsol and then r²SCAN and then HSE06, with its answer to a field (164 atoms): 2,647 s on 16 vCPUs (Intel Xeon).", "a core hole of a slab in VASP, in PBEsol and then r²SCAN and then HSE06, 5 runs (164 atoms): 961 to 1,862 s each on 16 vCPUs (AMD EPYC, Intel Xeon)."]}